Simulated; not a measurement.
{"formula": "Ni4RhGa5", "space_group": "P4/mmm", "property": "optical response and colour of a metal", "method": {"name": "r²SCAN", "program": "dft", "known_error": "In our tests on 21 metals, its reflectance near 633 nm missed the measured one by 4 percentage points in the median, but by 19 to 28 in copper, TiN and AuAl₂, and in an earlier test by 38 in VN."}, "notes": ["The spectrum is that of independent particles, without local fields or spin–orbit coupling. The free electrons' damping isn't calculated, but taken as 0.1 eV. The transitions between bands are smeared by 0.1 eV, and their lifetimes, which would smooth peaks and dips, are left out.", "A reflectance is a flat surface's at normal incidence, and the colour is that of its mirror reflection in daylight. They and ε are means over polarisations. The film is free-standing and has that mean ε, and the sunlight is AM1.5G. The sphere is far smaller than the wavelength, and a value for a range is a mean over photon energy.", "The lowest plasmon is taken as the first energy at which ε₁ rises through zero with an ε₂ under 2, or under 5 if that zero is sharp. The strongest peak of energy loss can lie far higher. Over 8 eV ε₁ often grazes zero, so the plasmon can be many eV wide, and another zero could have counted. Its energy hasn't been tested against measurement."], "structure": {"cell": {"a": 2.908, "c": 14.492}, "sites": [["Ni", "2g", 0, 0, 0.2062], ["Ni", "2g", 0, 0, 0.4023], ["Rh", "1a", 0, 0, 0], ["Ga", "1d", 0.5, 0.5, 0.5], ["Ga", "2h", 0.5, 0.5, 0.1091], ["Ga", "2h", 0.5, 0.5, 0.3045]], "relaxed_in": "r²SCAN", "starting_structure": "a calculated one from the Alexandria database"}, "values": {"unscreened_plasma_energy_of_free_electrons_eV": 5.85, "least_unscreened_plasma_energy_over_polarisations_eV": 5.3, "polarisation_of_plasmon_and_onset": "across c", "lowest_plasmon_eV": 18.46, "interband_onset_eV": null, "reflectance_percent": {"450 nm": 43, "550 nm": 43, "633 nm": 43, "650 nm": 43}, "permittivity_at_633_nm": {"ε1": 0.51, "ε2": 11}, "interband_ε2": {"0.5 eV": 56, "0.75 eV": 18, "1 eV": 18, "1.25 eV": 12, "1.5 eV": 8.5, "2 eV": 11, "3 eV": 9.1, "5 eV": 9.8}, "colour_CIELAB": {"L*": 72, "a*": 0, "b*": 0, "C*": 0}, "sunlight_absorbed_by_an_opaque_piece_percent": 40, "daylight_through_a_10_nm_film_percent": 36, "width_of_hyperbolic_range_eV": 0.0, "absorption_of_a_small_sphere_in_water_um2_per_um3": {"400 to 700 nm": 21, "700 to 1350 nm": 8.6}, "mean_interband_ε2_from_800_to_2500_nm": 18}, "ground_state": {"method": "r²SCAN", "program": "dft", "energy_above_hull_meV_per_atom": 43, "magnetic_order": "none"}, "notes_on_the_results": {"notes": ["The free electrons' plasma energy is 5.85 eV (6.1 across c and 5.3 along c). The plasmon is given for light polarised across c, where the crystal conducts best. That polarisation's ε₁ first rises through zero at 1.85 eV, but with an ε₂ of 10 that is too damped to count as a plasmon. The lowest zero that is sharp, or has little loss, is the plasmon at 18.46 eV.", "Up to 8 eV, the mean ε₂ of the transitions between bands has local peaks of 12 at 2.5 eV and 15 at 5.9 eV. For light polarised across c, the ε₂ of the transitions between bands is already over 1 at 0.3 eV, the lowest energy that is looked at, so no onset is given. A clear window, in which it stays under 1 just above the plasmon, is looked for only where the plasmon lies under 5 eV.", "At 633 nm, by axis, ε is 0.83 + 12i across c and −0.14 + 9.8i along c.", "Between 0.5 and 5 eV, a small sphere of it in water absorbs with its most prominent peak at 3.16 eV, where its cross-section for each volume is 32 μm² per μm³ and ε is 1.0 + 7.9i. The sphere's plasmon needs ε₁ near −3.5 and a small ε₂.", "From 2.55 eV to 2.96 eV, ε₁ is negative for one polarisation and positive for another, and that is the widest of several such stretches. But to count as hyperbolic it has to be larger in size than ε₂ in both, and no such range is 0.05 eV wide. Within that stretch it comes nearest at 2.68 eV, where ε is −0.42 + 11i across c and 1.0 + 12i along c."]}, "run_times": {"this_property": ["r²SCAN single point with independent-particle optics (10 atoms, 484 k-points, 242-point k-mesh for the optics, 144 bands, k·p interpolation between the k-points): 1.7 min on 4 vCPUs (Intel Xeon)."]}}